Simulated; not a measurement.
{"formula": "LaFe3(BO3)4", "space_group": "R32", "property": "effective masses", "method": {"name": "r²SCAN+U without spin–orbit coupling or phonons, as the bare bands' conductivity masses, averaged over each edge's carriers at 300 K", "program": "The DFT code and BoltzTraP2 26.3.1"}, "notes": ["A carrier's mass is the harmonic mean over directions.", "The distance to the next band is the least at one k-point, among the states within 0.1 eV of the edge.", "The moments are held in their order, which a real crystal may have lost at 300 K. Another order, even of nearly the same energy, can halve or double a heavy mass.", "Values are capped at 50 mₑ. A heavier mass is only rough, and the interpolation's noise can make it far too light.", "These masses can depend strongly on the U, and with the same U two codes differed by a quarter in one of our tests. Real carriers in such a crystal may hop as small polarons, which are left out.", "The remaining notes are on the crystal's structure and ground state.", "In our tests on oxides, the gap in r²SCAN with a U missed measured ones by 0.5 eV on average, and was about as often too wide as too narrow.", "r²SCAN+U can choose the wrong magnetic order, or give one to a crystal that really has none."], "caution": "Some of these results are doubtful; see the notes after them.", "values": {"electron_mass_mₑ": 44, "electron_masses_by_direction_mₑ": {"in the ab plane": 38, "along c": "over 50"}, "electron_density_of_states_mass_mₑ": 22, "effective_density_of_conduction_states_at_300_K_per_cm3": 2.7e+21, "distance_to_the_next_conduction_band_of_its_spin_eV": 0.01, "hole_mass_mₑ": 3.0, "hole_masses_by_direction_mₑ": {"in the ab plane": 2.6, "along c": 4.6}, "hole_density_of_states_mass_mₑ": 3.0, "effective_density_of_valence_states_at_300_K_per_cm3": 1.3e+20, "distance_to_the_next_valence_band_of_its_spin_eV": 0.24}, "structure": {"cell": {"a": 9.643, "c": 7.685}, "sites": [["La", "3a", 0, 0, 0], ["Fe", "9d", 0.5506, 0, 0], ["B", "3b", 0, 0, 0.5], ["B", "9e", 0.4458, 0, 0.5], ["O", "9e", 0.5892, 0, 0.5], ["O", "9e", 0.8565, 0, 0.5], ["O", "18f", 0.0259, 0.2163, 0.1878]], "relaxed_in": "r²SCAN+U (U = 2.5 eV on Fe)", "starting_structure": "a measured one from the Crystallography Open Database"}, "ground_state": {"method": "r²SCAN+U", "program": "dft", "energy_above_hull_meV_per_atom": 15, "magnetic_order": "antiferromagnetic"}, "notes_on_the_results": {"notes": ["Electrons: 38.1 mₑ in the ab plane and 61 along c, with a harmonic mean of 43.5. Their density-of-states mass, with all bands and valleys, is 22.4 mₑ. At the edge's own wavevector, the next band of its spin lies 0.07 eV higher. Among the states within 0.1 eV of the edge, that vertical distance falls to about 0.01 eV.", "The magnetic cell is twice as large as the crystal's primitive cell. That folds the bands, so the next band can be the same one, brought from another wavevector."], "on_the_method": {"known_error": "We have no test on magnets or on bands as narrow as its electrons' and holes', whose masses depend strongly on the functional and the U, and whose real carriers often hop as small polarons."}}, "run_times": {"this_property": ["r²SCAN+U single point with band energies, 5 runs (40 atoms, 108 k-points, spin-polarised): from 37 s (bands at 26 k-points) to 5.4 min (bands at 320 k-points) on 16 vCPUs (AMD EPYC), summing to 16 min.", "BoltzTraP2, band interpolation and Boltzmann transport (40 atoms, 32 bands, 203 irreducible k-points): 8 s on 4 vCPUs (AMD EPYC).", "Together these used 4.3 vCPU-hours."]}}